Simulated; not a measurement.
{"formula": "Sr3CaMn2FeO10", "space_group": "I4mm", "property": "magnetic ground state among collinear orders", "method": {"name": "r²SCAN+U (U = 1.7 eV on Mn and 2.5 eV on Fe)", "program": "dft", "known_error": "On oxides and halides with a U in our tests, it told rightly whether a magnet has a net moment or is an antiferromagnet in 158 of 184, missed measured ordered moments by 0.3 μB on average, and gave an order to 10 of 11 that really have none. Its competing phases and elements may have used any of our builds. Put on one zero, their energies agreed within 0.13 meV per atom in nine of ten, but about one magnetic run in fifty ended in another state."}, "notes": ["The moments are spins alone, and a site's is that within a sphere whose radius is about 0.4 of its atom's shortest bond.", "A label such as Mn1 counts that element's sites, in the structure's order.", "The polarisation is averaged over about 0.1 eV."], "caution": "Some of these results are doubtful; see the notes after them.", "structure": {"cell": {"a": 3.8, "c": 27.49}, "sites": [["Sr", "2a", 0, 0, 0], ["Sr", "2a", 0, 0, 0.1339], ["Sr", "2a", 0, 0, 0.2736], ["Ca", "2a", 0, 0, 0.4044], ["Mn", "2a", 0, 0, 0.5618], ["Mn", "2a", 0, 0, 0.8457], ["Fe", "2a", 0, 0, 0.7037], ["O", "2a", 0, 0, 0.4924], ["O", "2a", 0, 0, 0.633], ["O", "2a", 0, 0, 0.7751], ["O", "2a", 0, 0, 0.9132], ["O", "4b", 0, 0.5, 0.0639], ["O", "4b", 0, 0.5, 0.2041], ["O", "4b", 0, 0.5, 0.346]], "relaxed_in": "r²SCAN+U (U = 1.7 eV on Mn and 2.5 eV on Fe)", "starting_structure": "a calculated one from the Materials Project"}, "values": {"magnetic_order": "ferromagnetic", "kind_of_order_is_decided_in_this_method": false, "net_moment_μB_per_formula_unit": 10.0, "magnetisation_T": 0.59, "site_moments_μB": {"Mn1": 2.63, "Mn2": 2.57, "Fe": 3.44, "O2": 0.04, "O3": 0.05, "O6": 0.05}, "spin_polarisation_at_fermi_level_percent": 99, "whole_band_gap_of_the_insulating_spin_eV": 1.12, "list_of_orders": [{"order": "parallel spins", "energy_meV_per_magnetic_atom": 0}, {"order": "spins opposed in none of the Mn1–Mn1 pairs at 3.80 Å, none of the Mn2–Mn2 pairs at 3.80 Å, none of the Fe–Fe pairs at 3.80 Å, none of the Fe–Mn1 pairs at 3.90 Å, none of the Fe–Mn2 pairs at 3.90 Å and all of the Mn1–Mn2 pairs at 6.52 Å", "energy_meV_per_magnetic_atom": 0.5}, {"order": "spins opposed in none of the Mn1–Mn1 pairs at 3.80 Å, none of the Mn2–Mn2 pairs at 3.80 Å, none of the Fe–Fe pairs at 3.80 Å, none of the Fe–Mn1 pairs at 3.90 Å, all of the Fe–Mn2 pairs at 3.90 Å and none of the Mn1–Mn2 pairs at 6.52 Å", "energy_meV_per_magnetic_atom": 4.3}, {"order": "Fe opposed to Mn (spins opposed in none of the Mn1–Mn1 pairs at 3.80 Å, none of the Mn2–Mn2 pairs at 3.80 Å, none of the Fe–Fe pairs at 3.80 Å, all of the Fe–Mn1 pairs at 3.90 Å, all of the Fe–Mn2 pairs at 3.90 Å and none of the Mn1–Mn2 pairs at 6.52 Å)", "energy_meV_per_magnetic_atom": 12.5}, {"order": "spins opposed in all of the Mn1–Mn1 pairs at 3.80 Å, all of the Mn2–Mn2 pairs at 3.80 Å, all of the Fe–Fe pairs at 3.80 Å, all of the Fe–Mn1 pairs at 3.90 Å, all of the Fe–Mn2 pairs at 3.90 Å and half of the Mn1–Mn2 pairs at 6.52 Å", "energy_meV_per_magnetic_atom": 83}]}, "ground_state": {"method": "r²SCAN+U", "program": "dft", "energy_above_hull_meV_per_atom": 28}, "notes_on_the_results": {"notes": ["By their coarse meshes of k-points, the list's energies can be several meV off.", "The magnetic order is undecided, since the lowest states are too close to rank with confidence. One of them has opposed spins and no net moment, and the values are for another. The pairs that O bridges at over 140° are Fe–O–Fe at 3.80 Å (179°); Mn–O–Mn at 3.80 Å (177 to 180°); and Fe–O–Mn at 3.90 Å (180°).", "This is the lowest state found from 23 collinear starts. The list's distances and energies, per Mn or Fe atom, are from rougher runs with fewer k-points, on the structure relaxed from parallel spins. With the full k-points, and relaxed only where that promised a gain, the best other state lies 0.7 meV per Mn or Fe atom higher. The list leaves out further states, from +4.5 up.", "The Fe ions lie on a symmetry axis and, by a rough count from the net moment, may have their d level partly filled, and no run started from a Jahn–Teller distortion that alternates from ion to ion. So r²SCAN+U could have missed a gap that needs such a distortion, or an order of the orbitals or charges.", "The electrons with a U may settle in several states, and this is the lowest that a search found in this cell.", "It is a half-metal, with its gap in the minority spin.", "The crystal comes out as a metal with its U, which suits insulators: a U favours moments, and an order of charges or orbitals that would open a gap can be missed."]}}